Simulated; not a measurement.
{"formula": "PtCu2Au", "space_group": "P4/mmm", "property": "Bader charges", "method": {"name": "r²SCAN, with Bader's analysis of the density", "program": "our DFT code", "known_error": "In our tests on over 100 crystals, our DFT code's and VASP's mean charges of an element differed by 0.01 e in the median, and by about 0.3 e at most, in perchlorates, where our DFT code's match a calculation with all the electrons."}, "notes": ["A Bader charge is not an oxidation state: in a salt it's usually smaller, and in an alloy it also counts how the atoms share the space.", "Our own script averages the atoms' charges, and gives any maximum of the density on a bond between two like atoms of a non-metal or metalloid to those atoms.", "Electrons between the atoms, as in an electride, count as an atom's unless the density has a maximum there.", "The values leave out spin–orbit coupling."], "structure": {"cell": {"a": 3.983, "c": 3.513}, "sites": [["Pt", "1a", 0, 0, 0], ["Cu", "2e", 0, 0.5, 0.5], ["Au", "1c", 0.5, 0.5, 0]], "relaxed_in": "r²SCAN", "starting_structure": "a calculated one from the Open Quantum Materials Database"}, "values": {"mean_charges_e": {"Pt": -0.46, "Cu": 0.39, "Au": -0.31}, "mean_basin_volumes_Å3": {"Pt": 17.7, "Cu": 10.4, "Au": 17.2}}, "ground_state": {"method": "r²SCAN", "program": "our DFT code", "energy_above_hull_meV_per_atom": 5, "magnetic_order": "none"}, "notes_on_the_results": {"notes": ["The remaining notes are on the crystal's structure and ground state.", "The crystal lies 5 meV per atom above another structure of this formula, one from Alexandria in space group Cmmm."]}, "run_times": {"this_property": ["Our DFT code, r²SCAN single point with Bader charges (4 atoms, 3,744 k-points): 39 s on 4 vCPUs (Intel Xeon)."]}}